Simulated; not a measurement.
{"formula": "NaFe2O3", "space_group": "P2_1/m", "property": "orbital make-up of the electronic states", "method": {"name": "r²SCAN+U (U = 2.5 eV on Fe), with Löwdin's projections of the states", "program": "our DFT code", "known_error": "In our tests on eleven compounds of Cr to Ni, VASP's U, which acts on other orbitals than our DFT code's, gave the d states 1 to 9 points more of the valence edge, in one made the lowest empty state another band's, and moved the d states' centre up by up to 0.4 eV and the anion's p down by up to 0.6 in the five where those were compared, while another choice of orbitals often changes a share by 10 to 60% of itself."}, "notes": ["Our DFT code projects the states on free atoms' orbitals, made orthogonal by Löwdin's method, and our own script averages over energy, so counts and shares are approximate.", "A shell's centre is the mean energy of the middle 80% of its filled states, over all its element's atoms, and its marks are the means around their 10% and 90% points. Its count includes its share of the bonds, so a formally empty shell has one too.", "What a shell has below the lowest energy that is counted, as in the 2s bands of N, O and F, is left out, so its count can be short.", "Energies are from the valence-band top, and states are counted down to −12 eV. A shell may have gaps between its marks, so its centre is a mean and needn't be a level. Weight in a distant band can pull a mark far out, and the centre too.", "The U lowers the filled states of the shell that it acts on and raises the empty ones, so these figures depend on its size.", "The shares of the highest filled and the lowest empty state are means over any states that are degenerate with them. Those within 0.3 eV can differ, since a flatter band nearby can outweigh that state.", "The rest of the states lies in shells that aren't named, such as most elements' outer s, or in no orbital, as between the atoms. Most metals' empty p shells aren't projected on, so their neighbours' counts and shares take in part of that weight.", "The remaining notes are on the crystal's structure and ground state.", "In our tests on oxides, the gap in r²SCAN with a U missed measured ones by 0.5 eV on average, and was about as often too wide as too narrow.", "r²SCAN+U can choose the wrong magnetic order, or give one to a crystal that really has none.", "With a U, an order of the d orbitals can distort a crystal far more than it really does."], "caution": "The crystal's structure or ground state is in some doubt; see the notes after the results.", "values": {"filled_shells": {"Fe 3d": {"electrons_per_atom": 5.9, "centre_eV": -5.35, "lower_mark_eV": -8.2, "upper_mark_eV": -1.4}, "O 2p": {"electrons_per_atom": 5.2, "centre_eV": -4.21, "lower_mark_eV": -6.8, "upper_mark_eV": -2.0}}, "shares_within_0.3_eV_of_the_valence_band_top_percent": {"Fe 3d": 85, "O 2p": 13, "the rest": 2}, "shares_within_0.3_eV_of_the_conduction_band_bottom_percent": {"Fe 3d": 90, "O 2p": 7, "the rest": 3}, "shares_of_the_highest_filled_state_percent": {"Fe 3d": 83, "O 2p": 16, "the rest": 1}, "shares_of_the_lowest_empty_state_percent": {"Fe 3d": 90, "O 2p": 5, "the rest": 4}, "other_spins_edge_below_the_valence_band_top_eV": 0.98, "other_spins_edge_above_the_conduction_band_bottom_eV": 1.76, "top_and_bottom_have_opposite_spins": true}, "structure": {"cell": {"a": 5.401, "b": 3.051, "c": 7.703, "beta": 90.55}, "sites": [["Na", "2e", 0.2448, 0.25, 0.0037], ["Fe", "2e", 0.591, 0.25, 0.3296], ["Fe", "2e", 0.912, 0.25, 0.6657], ["O", "2e", 0.275, 0.25, 0.4964], ["O", "2e", 0.5671, 0.25, 0.7981], ["O", "2e", 0.9082, 0.25, 0.2096]], "relaxed_in": "r²SCAN+U (U = 2.5 eV on Fe)", "starting_structure": "a calculated one from the Materials Project"}, "ground_state": {"method": "r²SCAN+U", "program": "our DFT code", "energy_above_hull_meV_per_atom": 15, "magnetic_order": "ferrimagnetic"}, "notes_on_the_results": {"notes": ["The remaining notes are on the crystal's structure and ground state.", "The crystal's relaxation began in space group P-3m1 with 6 atoms in the primitive cell, and didn't keep that symmetry.", "The lowest calculated mixture of competing phases rests on the fitted energy of Fe, with which that metal's compounds are usually off by 0.1 eV for each of its atoms, and seldom by over 0.3. Alloys and other metal-rich compounds of Fe are left out in r²SCAN+U, and one of them might lower the mixture.", "Against the structure on which the magnetic orders were first compared, the lowest one's relaxation strains the crystal by up to 2.0% and shifts atoms by up to 0.21 Å.", "The electrons with a U may settle in several states, and this is the lowest that a search found in this cell."]}, "run_times": {"this_property": ["Our DFT code, r²SCAN+U single point with density of states (12 atoms, 240 k-points, 1,440-point k-mesh for the density of states, spin-polarised): 61 s on 16 vCPUs (AMD EPYC)."]}}